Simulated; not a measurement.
{"layers_of": "NH", "formula": "HN", "series": "Only the coverage changes.", "face": "CsCl-type RuSi(110)", "about": "Part of a network of reactions for the thermal atomic layer deposition of RuSi on itself. The slab was cut from the crystal at rev-vdW-DF2's lattice (a = 2.931 Å), and is 6.3 Å thick, with its lowest 50% of atoms held and Ru and Si outermost. In rev-vdW-DF2 it had the lowest surface energy of 8 endings of 5 low-index faces that aren't polar, each in its smallest cell, at chemical potentials midway between those of the film's equilibria with its two neighbouring solids. In rev-vdW-DF2's tests of this slab with Cl, CO and an adatom, a finer k-mesh than the energies' moved an energy of adsorption by up to 0.03 eV (1.5%), a wider cell (where the site was the same) by 0.02 eV (1.1%), and more held layers by 0.04 eV (2.2%), where the percentages are of those energies' mean size. The film is taken to be this form of the crystal, though it may grow in another, or be amorphous.", "method": "Plane-wave PAW DFT in our DFT code. rev-vdW-DF2 made the structures and vibrations, from starts that learned potentials proposed, and r²SCAN+rVV10, optB88-vdW and RPBE are single points on those structures. optB88-vdW is close kin to rev-vdW-DF2, so their agreement shows little. RPBE has no dispersion, so it binds large fragments too weakly, to the slab and to each other. A star marks what is adsorbed. Energies are electronic, with no zero-point energy unless they say so. PET-MAD ran with D3 dispersion. The slab is Ru32Si32, with its lowest 32 atoms held, in a cell of 0.97 nm² by 22.5 Å, with a dipole correction. Its k-mesh is 2×2 shifted for structures and 3×3 for energies, which are extrapolated from a Gaussian smearing of 0.2 eV. Each energy had a search for lower electronic states. rev-vdW-DF2's also tested for a magnet, and the other methods have spin only where it found one. Each layer is the lowest that was found with every copy whole and touching the slab, and with no atom of the slab over about 1.8 Å from its site. It has to repeat with the cell, so an order that doesn't fit is missed. Copies may not come within bonding distance, of about 1.25 single bonds, except by metal, Si or B atoms, or as bare P. Nothing here tests a layer against breaking up, or against a compound of the film.", "known_errors": ["Against 9 binding energies of H, O and small molecules on Ru, Rh and Ir, derived from measurements, the mean absolute error was 0.33 eV (29% of the mean size) in rev-vdW-DF2, 0.49 (43%) in r²SCAN+rVV10, 0.33 (29%) in optB88-vdW and 0.29 (25%) in RPBE. In rev-vdW-DF2, all of them were too strong. RPBE's error is mostly that of NH₃ and two alkanes, which it binds too weakly or not at all. In rev-vdW-DF2, 7 differences between them of over 0.2 eV (0.61 on average) were 25% off, and 100% had the right sign. So rev-vdW-DF2 missed our pass mark (0.2 eV and 25%, with differences under 50% off and 85% right in sign). Trends between faces are barely tested. No measured case had a halogen, a precursor or a large ligand, or was on Mo or a compound.", "Against the 7 densest layers seen in vacuum on Ru and Rh, the mean absolute error was 0.10 of a layer (17% of the mean size) in rev-vdW-DF2, 0.14 (23%) in r²SCAN+rVV10, 0.10 (17%) in optB88-vdW and 0.08 (14%) in RPBE. Ours end where one more molecule binds by under 30 kT, partly at assumed temperatures, and Cl's and Br's were 56% and 31% too dense in rev-vdW-DF2, though slow sticking may limit the measured ones. Against 2 measured falls of binding with coverage on Ru, the mean absolute error was 0.18 eV (41% of the mean size) in rev-vdW-DF2, 0.15 (34%) in r²SCAN+rVV10, 0.18 (40%) in optB88-vdW and 0.07 (16%) in RPBE. So rev-vdW-DF2 met our pass mark (20% in the layers, and 0.2 eV and 50% in the falls). No measured case was of a large ligand, or on Mo or a compound.", "For 42 random fragments and faces, a search twice as long from another seed differed by 0.010 eV a copy on average over 216 counts (4% of their mean change with coverage), and 0.24 at worst, where no atom of the slab had moved by over 0.8 Å. Where one had, it was 0.037 eV a copy on average over 69 counts (11% of their mean change with coverage), and 0.23 at worst.", "In 54 random cases with no spin in the narrower cells, VASP's r²SCAN+rVV10 gave the changes in a copy's mean energy with coverage within 0.011 eV of this program's on average (2.4% of their mean size), and 0.05 eV at worst."], "search": "At each count the learned potential PET-MAD began 64 to 112 relaxations, of ordered and random arrangements and of changes to the lowest. Another learned potential also ranked the lowest, with short anneals. DFT relaxed up to 4 of each count, and a lower one may exist.", "reaction": "NH3(g) → NH* + H2(g)", "how_to_read": "A further copy's energy is the mean for those added since the row before. Structures have z from the clean slab's highest atom. Distances between copies leave out H. Only the last listed copy vibrates, with everything else still, and it needn't be a typical one.", "clean_face_in_rev-vdW-DF2": {"sides_Å": [[10.15, 0.0], [-3.38, 9.57]], "repeats_of_its_smallest_cell": 8, "work_function_eV": 5.14, "highest_atoms_Å": "Si 6.77 5.98 -2.09; Si 1.69 5.98 -2.09; Si 5.08 3.59 -2.09; Si 8.46 1.20 -2.09; Si 0.00 3.59 -2.09; Si 3.38 1.20 -2.09; Si 3.38 8.38 -2.09; Si -1.69 8.37 -2.09; Ru 4.23 5.98 -2.18; Ru -0.85 5.98 -2.18; Ru 2.54 3.59 -2.18; Ru 5.92 1.20 -2.18; Ru 7.61 3.59 -2.18; Ru 0.85 1.20 -2.18; Ru 0.85 8.37 -2.18; Ru 5.92 8.37 -2.18; Si 5.08 7.18 0.00; Si 0.00 7.18 0.00; Si 3.39 4.79 0.00; Si 6.77 2.39 0.00; Si -1.69 4.79 0.00; Si 1.69 2.39 0.00; Si 5.08 0.00 0.00; Si 0.00 0.00 0.00; Ru 5.92 4.79 -0.15; Ru 0.85 4.79 -0.15; Ru 4.23 2.39 -0.15; Ru 7.62 0.00 -0.15; Ru -0.85 2.39 -0.15; Ru 2.54 0.00 -0.15; Ru 2.54 7.18 -0.15; Ru -2.54 7.18 -0.15"}, "layers": [{"copies": 1, "per_nm²": 1.0, "each_further_copy_eV": {"rev-vdW-DF2": -0.1, "r²SCAN+rVV10": -0.11, "optB88-vdW": -0.13, "RPBE": 0.49, "range": "0.62 eV, 299% of their mean size (0.03 eV without RPBE)", "signs": "differ, but only by RPBE's"}, "in_rev-vdW-DF2": {"copies_by_their_bonds": {"N to 2 Ru and 1 Si": 1}, "bonds_to_the_slab_Å": {"N–Ru": "2.12", "N–Si": "1.74"}, "mean_bader_charge_e": -1.09, "work_function_eV": 4.83, "largest_move_of_a_slab_atom_Å": 0.33, "the_last_copy's_wavenumbers_cm-1": "376 450 627 669 858 3418", "structure_Å": "N -0.79 4.15 1.01; H -0.80 4.16 2.03"}}, {"copies": 4, "per_nm²": 4.1, "each_further_copy_eV": {"rev-vdW-DF2": -0.21, "r²SCAN+rVV10": -0.28, "optB88-vdW": -0.23, "RPBE": 0.37, "range": "0.65 eV, 239% of their mean size (0.07 eV without RPBE)", "signs": "differ, but only by RPBE's"}, "mean_of_all_copies_eV": {"rev-vdW-DF2": -0.19, "r²SCAN+rVV10": -0.24, "optB88-vdW": -0.2, "RPBE": 0.4}, "in_rev-vdW-DF2": {"copies_by_their_bonds": {"N to 2 Ru and 1 Si": 4}, "bonds_to_the_slab_Å": {"N–Ru": "2.15", "N–Si": "1.74"}, "to_the_nearest_other_copy_Å": "3.53", "mean_bader_charge_e": -1.12, "work_function_eV": 3.99, "largest_move_of_a_slab_atom_Å": 0.38, "the_last_copy's_wavenumbers_cm-1": "340 459 641 696 854 3414", "structure_Å": "N -2.58 9.00 1.04; H -2.66 9.06 2.05; N 4.19 4.22 1.04; H 4.11 4.27 2.05; N 4.27 7.75 1.04; H 4.35 7.69 2.05; N 0.89 2.96 1.04; H 0.97 2.91 2.05"}}, {"copies": 6, "per_nm²": 6.2, "each_further_copy_eV": {"rev-vdW-DF2": 0.29, "r²SCAN+rVV10": 0.29, "optB88-vdW": 0.27, "RPBE": 0.78, "range": "0.51 eV, 125% of their mean size (0.02 eV without RPBE)", "signs": "agree"}, "mean_of_all_copies_eV": {"rev-vdW-DF2": -0.03, "r²SCAN+rVV10": -0.06, "optB88-vdW": -0.05, "RPBE": 0.53}, "in_rev-vdW-DF2": {"copies_by_their_bonds": {"N to 2 Ru and 1 Si": 4, "N to 2 Ru and 2 Si": 2}, "bonds_to_the_slab_Å": {"N–Ru": "2.15 to 2.36", "N–Si": "1.74 to 1.87"}, "to_the_nearest_other_copy_Å": "3.45", "mean_bader_charge_e": -1.19, "work_function_eV": 3.31, "largest_move_of_a_slab_atom_Å": 0.35, "the_last_copy_is_bonded": "N to 2 Ru and 1 Si", "the_last_copy's_wavenumbers_cm-1": "341 444 643 671 828 3415", "structure_Å": "N -2.56 8.98 1.05; H -2.66 8.98 2.07; N 4.21 4.19 1.05; H 4.11 4.20 2.07; N -0.85 5.98 1.10; H -0.85 5.98 2.13; N 4.25 7.77 1.05; H 4.35 7.77 2.07; N 5.92 1.20 1.10; H 5.92 1.20 2.13; N 0.87 2.99 1.05; H 0.97 2.98 2.07"}}, {"copies": 8, "per_nm²": 8.2, "each_further_copy_eV": {"rev-vdW-DF2": 0.08, "r²SCAN+rVV10": -0.06, "optB88-vdW": 0.08, "RPBE": 0.62, "range": "0.68 eV, 324% of their mean size (0.14 eV without RPBE)", "signs": "differ"}, "mean_of_all_copies_eV": {"rev-vdW-DF2": 0.0, "r²SCAN+rVV10": -0.06, "optB88-vdW": -0.01, "RPBE": 0.55}, "in_rev-vdW-DF2": {"copies_by_their_bonds": {"N to 2 Ru and 1 Si": 4, "N to 2 Ru and 2 Si": 4}, "bonds_to_the_slab_Å": {"N–Ru": "2.14 to 2.37", "N–Si": "1.73 to 1.86"}, "to_the_nearest_other_copy_Å": "2.93 to 3.46", "mean_bader_charge_e": -1.23, "work_function_eV": 2.58, "largest_move_of_a_slab_atom_Å": 0.34, "the_last_copy_is_bonded": "N to 2 Ru and 2 Si", "the_last_copy's_wavenumbers_cm-1": "251 455 551 722 902 3336", "structure_Å": "N -2.56 8.99 1.03; H -2.62 9.04 2.05; N 4.21 4.20 1.03; H 4.14 4.25 2.05; N -0.85 5.98 1.10; H -0.85 5.98 2.13; N 7.62 3.59 1.10; H 7.62 3.59 2.13; N 4.25 7.76 1.03; H 4.32 7.72 2.05; N 5.92 1.20 1.10; H 5.92 1.20 2.13; N 0.87 2.98 1.03; H 0.93 2.93 2.05; N 0.85 8.37 1.10; H 0.85 8.37 2.13"}}, {"copies": 9, "per_nm²": 9.3, "mean_of_all_copies_eV": {"rev-vdW-DF2": 0.01, "r²SCAN+rVV10": -0.02, "optB88-vdW": -0.09, "RPBE": 0.54}, "in_rev-vdW-DF2": {"copies_by_their_bonds": {"N to 2 Ru and 1 Si": 4, "N to 1 Ru and 2 Si": 4, "N to 2 Ru and 2 Si": 1}, "bonds_to_the_slab_Å": {"N–Ru": "2.08 to 2.49", "N–Si": "1.76 to 1.87"}, "to_the_nearest_other_copy_Å": "2.77 to 3.23", "mean_bader_charge_e": -1.25, "work_function_eV": 2.66, "largest_move_of_a_slab_atom_Å": 1.15, "the_last_copy_is_bonded": "N to 2 Ru and 1 Si", "the_last_copy's_wavenumbers_cm-1": "431 487 679 782 1029 3281", "structure_Å": "N -2.36 8.86 1.02; H -2.08 8.65 1.98; N 5.87 1.23 1.12; H 5.88 1.22 2.15; N 1.73 4.16 1.96; H 1.18 4.55 2.73; N 0.05 1.76 1.96; H -0.48 2.12 2.76; N 3.43 6.54 1.96; H 2.91 6.93 2.76; N 5.17 8.91 1.89; H 4.55 9.34 2.58; N 6.09 6.45 1.02; H 6.38 6.26 1.98; N 4.36 4.09 0.97; H 4.63 3.84 1.94; N 2.68 1.70 0.97; H 3.00 1.53 1.94"}}, {"copies": 10, "per_nm²": 10.3, "mean_of_all_copies_eV": {"rev-vdW-DF2": -0.06, "r²SCAN+rVV10": -0.09, "optB88-vdW": -0.16, "RPBE": 0.44}, "in_rev-vdW-DF2": {"copies_by_their_bonds": {"N to 1 Ru and 2 Si": 4, "N to 2 Ru and 1 Si": 4, "N to 2 Si": 2}, "bonds_to_the_slab_Å": {"N–Ru": "2.08 to 2.40", "N–Si": "1.79 to 1.85"}, "to_the_nearest_other_copy_Å": "2.80 to 3.33", "mean_bader_charge_e": -1.26, "work_function_eV": 3.19, "largest_move_of_a_slab_atom_Å": 1.39, "the_last_copy_is_bonded": "N to 2 Si", "the_last_copy's_wavenumbers_cm-1": "271 536 540 627 983 3279", "structure_Å": "N 0.02 1.78 1.92; H -0.58 2.20 2.63; N 4.37 4.11 0.98; H 4.72 3.84 1.92; N 6.04 6.47 0.98; H 6.41 6.23 1.92; N 5.39 8.75 2.48; H 5.81 8.46 3.37; N -2.40 8.90 0.98; H -2.05 8.63 1.92; N 3.41 6.57 1.92; H 2.81 6.99 2.63; N -0.83 5.97 1.15; H -0.75 5.92 2.17; N 5.94 1.18 1.15; H 6.02 1.13 2.17; N 2.66 1.69 0.98; H 3.03 1.45 1.92; N 2.01 3.96 2.48; H 2.42 3.67 3.37"}}, {"copies": 12, "per_nm²": 12.3, "mean_of_all_copies_eV": {"rev-vdW-DF2": 0.04, "r²SCAN+rVV10": 0.03, "optB88-vdW": -0.08, "RPBE": 0.57}, "in_rev-vdW-DF2": {"copies_by_their_bonds": {"N to 1 Ru and 2 Si": 8, "N to 2 Ru and 1 Si": 4}, "bonds_to_the_slab_Å": {"N–Ru": "2.08 to 2.39", "N–Si": "1.76 to 1.85"}, "to_the_nearest_other_copy_Å": "2.79 to 2.93", "mean_bader_charge_e": -1.29, "work_function_eV": 2.54, "largest_move_of_a_slab_atom_Å": 1.14, "the_last_copy_is_bonded": "N to 1 Ru and 2 Si", "the_last_copy's_wavenumbers_cm-1": "278 494 590 606 989 3383", "structure_Å": "N 0.01 1.79 1.92; H -0.56 2.19 2.66; N 4.30 4.14 0.90; H 4.56 3.95 1.88; N 5.99 6.53 0.90; H 6.26 6.35 1.88; N 5.09 8.97 1.92; H 4.51 9.37 2.66; N -2.47 8.92 0.90; H -2.20 8.74 1.88; N 3.40 6.57 1.92; H 2.82 6.98 2.66; N 0.50 8.62 1.63; H 0.11 8.90 2.54; N -1.19 6.23 1.63; H -1.58 6.50 2.54; N 7.27 3.83 1.63; H 6.88 4.11 2.54; N 5.58 1.44 1.63; H 5.18 1.72 2.54; N 2.61 1.74 0.90; H 2.87 1.56 1.88; N 1.70 4.18 1.92; H 1.13 4.59 2.66"}}, {"copies": 13, "per_nm²": 13.4, "mean_of_all_copies_eV": {"rev-vdW-DF2": 0.15, "r²SCAN+rVV10": 0.13, "optB88-vdW": 0.05, "RPBE": 0.7}, "in_rev-vdW-DF2": {"copies_by_their_bonds": {"N to 1 Ru and 2 Si": 6, "N to 2 Ru and 1 Si": 5, "N to 2 Si": 1, "N to 2 Ru and 2 Si": 1}, "bonds_to_the_slab_Å": {"N–Ru": "2.02 to 2.44", "N–Si": "1.70 to 1.94"}, "to_the_nearest_other_copy_Å": "2.55 to 2.91", "mean_bader_charge_e": -1.27, "work_function_eV": 2.69, "largest_move_of_a_slab_atom_Å": 1.43, "the_last_copy_is_bonded": "N to 2 Ru and 1 Si", "the_last_copy's_wavenumbers_cm-1": "432 569 830 884 1180 3259", "structure_Å": "N 0.11 1.70 1.94; H -0.45 2.17 2.67; N 4.30 4.10 0.88; H 4.53 3.87 1.86; N 5.92 6.57 0.93; H 6.16 6.35 1.92; N 5.35 8.80 2.47; H 5.79 8.48 3.35; N -2.45 8.98 0.89; H -2.08 8.81 1.83; N 3.42 6.58 1.90; H 2.74 6.95 2.57; N 0.82 8.44 1.13; H 0.88 8.53 2.15; N -1.25 6.49 1.79; H -1.60 7.12 2.53; N 6.99 3.90 1.77; H 6.30 4.01 2.52; N 5.93 1.25 1.18; H 5.93 1.13 2.20; N 2.76 1.63 0.95; H 3.08 1.40 1.90; N 1.81 4.09 1.88; H 1.24 4.49 2.63; N -0.78 4.14 0.86; H -0.53 3.98 1.85"}}, {"copies": 14, "per_nm²": 14.4, "mean_of_all_copies_eV": {"rev-vdW-DF2": 0.21, "r²SCAN+rVV10": 0.2, "optB88-vdW": 0.1, "RPBE": 0.76}, "in_rev-vdW-DF2": {"copies_by_their_bonds": {"N to 2 Ru and 1 Si": 6, "N to 1 Ru and 2 Si": 6, "N to 2 Si": 2}, "bonds_to_the_slab_Å": {"N–Ru": "2.04 to 2.36", "N–Si": "1.73 to 1.90"}, "to_the_nearest_other_copy_Å": "2.58 to 2.95", "mean_bader_charge_e": -1.27, "work_function_eV": 2.91, "largest_move_of_a_slab_atom_Å": 1.38, "the_last_copy_is_bonded": "N to 1 Ru and 2 Si", "the_last_copy's_wavenumbers_cm-1": "325 448 601 710 992 3319", "structure_Å": "N -2.34 8.88 0.94; H -1.97 8.66 1.88; N 4.30 4.16 0.90; H 4.50 4.05 1.91; N 0.68 8.49 1.42; H 0.44 8.66 2.41; N 0.40 1.51 2.53; H 0.83 1.20 3.41; N 1.78 4.07 1.91; H 1.25 4.52 2.66; N -0.80 4.03 0.97; H -0.51 3.85 1.94; N -1.38 6.41 1.76; H -1.73 6.99 2.53; N 7.03 4.00 2.54; H 7.47 3.69 3.42; N 7.78 1.81 0.97; H 8.04 1.59 1.94; N 3.37 6.59 1.82; H 2.74 7.04 2.49; N 5.22 8.93 1.91; H 4.61 9.28 2.66; N 5.97 6.53 0.90; H 6.14 6.37 1.91; N 2.69 1.64 0.94; H 3.02 1.36 1.88; N 5.34 1.56 1.76; H 4.68 1.70 2.53"}}, {"copies": 16, "per_nm²": 16.5, "mean_of_all_copies_eV": {"rev-vdW-DF2": 0.36, "r²SCAN+rVV10": 0.35, "optB88-vdW": 0.25, "RPBE": 0.92}, "in_rev-vdW-DF2": {"copies_by_their_bonds": {"N to 2 Ru and 1 Si": 6, "N to 1 Ru and 2 Si": 4, "N to 2 Si": 4, "N to 2 Ru and 2 Si": 2}, "bonds_to_the_slab_Å": {"N–Ru": "2.05 to 2.35", "N–Si": "1.70 to 2.36"}, "to_the_nearest_other_copy_Å": "2.63 to 2.78", "mean_bader_charge_e": -1.27, "work_function_eV": 3.01, "largest_move_of_a_slab_atom_Å": 1.5, "the_last_copy_is_bonded": "N to 2 Si", "the_last_copy's_wavenumbers_cm-1": "305 507 555 615 1003 3284", "structure_Å": "N 3.58 6.47 1.93; H 2.94 6.82 2.65; N 2.67 8.94 0.99; H 3.00 8.77 1.96; N 7.82 1.68 1.04; H 8.11 1.61 2.04; N -1.50 6.47 1.93; H -2.14 6.82 2.65; N 5.36 1.57 2.46; H 5.75 1.33 3.39; N 6.90 4.04 1.87; H 6.31 4.49 2.59; N 0.34 8.75 2.48; H 0.64 8.49 3.43; N 4.34 4.01 0.91; H 4.50 3.79 1.91; N 2.74 1.68 1.04; H 3.04 1.62 2.04; N 0.93 6.51 0.93; H 1.19 6.28 1.90; N -0.74 4.01 0.91; H -0.57 3.79 1.91; N 1.82 4.04 1.87; H 1.24 4.49 2.59; N -2.40 8.94 0.99; H -2.07 8.78 1.96; N 6.01 6.51 0.93; H 6.26 6.28 1.90; N 5.42 8.75 2.48; H 5.73 8.49 3.43; N 0.29 1.57 2.46; H 0.68 1.33 3.39"}}], "denser_layers": "With 17 copies PET-MAD's relaxations left no such layer: two copies came within bonding distance (29 starts); one of the slab's atoms left its site (3 starts). DFT didn't try that count. So the last row is where the search ended, and a real layer may saturate before or after it.", "unevenness": "In rev-vdW-DF2 these counts lie above patches of a thinner and a denser layer: 6 (0.51 eV a cell), 8 (0.62 eV a cell), 9 (0.68 eV a cell), 13 (0.29 eV a cell). Either the copies gather into islands, or the denser layer rebuilds the face, or the cell or the search missed a lower arrangement.", "whether_the_methods_agree_on_further_copies": {"margin_eV": 0.05, "on_each_member's_sign": {"agree": 1, "disagree": 3}, "on_each_pair's_order": {"agree": 6, "disagree": 0}}, "doubts": ["Some of these results are doubtful; see the notes after them."], "notes_on_the_results": {"doubts": ["With 9, 10, 12, 13, 14, 16 in the cell, atoms of the slab move by up to 1.5 Å, which the listed structures don't show. So those energies include a lifting of atoms or a rebuilding of the face, which wasn't searched for itself. They can lie several eV a cell above the lowest, so no further copy's energy is listed between such a row and the next."]}, "run_times": ["a search for a fragment's layers with the learned potential PET-MAD (104 atoms): 2,217 s on 16 vCPUs (AMD EPYC).", "anneals by molecular dynamics, and relaxations with a learned potential, and not DFT, 10 runs (66 to 96 atoms): 85 to 112 s each on one shared H100.", "relaxations with a learned potential, and not DFT, 10 runs (66 to 96 atoms): 1 to 2 s each on one shared H100.", "rev-vdW-DF2 relaxation of a slab in our DFT code, 38 runs (64 to 96 atoms): 22 to 236 s each on 16 vCPUs (AMD EPYC).", "rev-vdW-DF2 single point on a slab in our DFT code, with a search for lower electronic states, 12 runs (64 to 96 atoms): 13 to 313 s each on 16 vCPUs (AMD EPYC).", "r²SCAN+rVV10 single point on a slab in our DFT code, with a search for lower electronic states, 11 runs (64 to 96 atoms): 57 to 152 s each on 16 vCPUs (AMD EPYC).", "optB88-vdW single point on a slab in our DFT code, with a search for lower electronic states, 11 runs (64 to 96 atoms): 25 to 48 s each on 16 vCPUs (AMD EPYC).", "RPBE single point on a slab in our DFT code, with a search for lower electronic states, 11 runs (64 to 96 atoms): 15 to 50 s each on 16 vCPUs (AMD EPYC, Intel Xeon).", "rev-vdW-DF2 force constants of an adsorbate by finite differences in our DFT code, 10 runs (66 to 96 atoms): 146 to 270 s each on 16 vCPUs (AMD EPYC, Intel Xeon)."]}